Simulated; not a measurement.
{"formula": "TiMo2Te6", "space_group": "C2/m", "property": "relaxed structure and formation energy", "method": {"name": "r²SCAN+rVV10", "program": "dft", "known_error": "On layered crystals in our tests, it missed measured formation enthalpies by 0.08 eV per atom and volumes by 1.9% on average. Its competing phases and elements may have used any of our builds. Put on one zero, their energies agreed within 0.13 meV per atom in nine of ten, but about one magnetic run in fifty ended in another state."}, "notes": ["The values with spin–orbit coupling rest on a further run, with no atom moved. All the others leave it out.", "The hull is built from a list of measured and predicted phases of these elements, in the same method. Most of those were relaxed by a learned potential and then loosely by DFT, which in a few left the potential's cell as it was.", "In our tests the cohesive energies of 22 transition metals missed by 0.4 eV per atom on average, and a compound carries its elements' errors in proportion.", "The states at the Fermi level are averaged over about 0.1 eV.", "A label such as Te1 counts that element's sites, in the structure's order.", "The formation energy is relative to ω-Ti (lower in r²SCAN+rVV10 than its usual form), bcc Mo and trigonal Te.", "Our list of phases has no other structure of this formula, so none was compared."], "structure": {"cell": {"a": 15.235, "b": 3.586, "c": 9.537, "beta": 113.13}, "sites": [["Ti", "2a", 0, 0, 0], ["Mo", "4i", 0.3091, 0, 0.6261], ["Te", "4i", 0.0386, 0, 0.3082], ["Te", "4i", 0.3184, 0, 0.3518], ["Te", "4i", 0.3562, 0, 0.9546]], "relaxed_in": "r²SCAN+rVV10", "before_relaxation": {"source": "a calculated one from the Alexandria database", "space_group": "C2/m", "cell": {"a": 15.945, "b": 3.587, "c": 10.391, "beta": 119.64}, "sites": [["Ti", "2a", 0, 0, 0], ["Mo", "4i", 0.3134, 0, 0.6316], ["Te", "4i", 0.0336, 0, 0.2881], ["Te", "4i", 0.3184, 0, 0.3768], ["Te", "4i", 0.3548, 0, 0.939]]}}, "values": {"formation_energy_eV_per_atom": -0.412, "energy_above_hull_meV_per_atom": 69, "cohesive_energy_eV_per_atom": 3.96, "band_gap_eV": 0.0, "states_at_fermi_level_per_eV_per_atom": 0.35, "unenhanced_sommerfeld_coefficient_mJ_per_K2_per_mol_of_atoms": 0.83, "density_g_per_cm3": 6.97, "volume_Å3_per_atom": 26.62, "magnetic_order": "none", "formation_energy_with_spin_orbit_eV_per_atom": -0.409, "band_gap_with_spin_orbit_eV": 0.0, "states_at_fermi_level_with_spin_orbit_per_eV_per_atom": 0.36, "dimensions_of_bonding": 2, "is_polar": false, "nearest_neighbours_Å": {"Mo–Te": 2.68, "Ti–Te": 2.73}, "neighbours": {"Ti": "6 Te (4 at 2.73 and 2 at 2.76 Å) [TiTe₆ octahedron, angles 82 to 98°]", "Mo": "6 Te at 2.68 to 2.93 Å and 2 Mo at 2.97 Å [MoTe₆ octahedron, angles 78 to 113°]", "Te1": "1 Ti at 2.76 Å and 2 Mo at 2.80 Å", "Te2": "3 Mo (1 at 2.68 and 2 at 2.71 Å)", "Te3": "2 Ti at 2.73 Å and 1 Mo at 2.93 Å"}, "shortest_distances_of_other_pairs_Å": {"Ti–Ti": 3.59}, "lowest_mixture_of_other_formulas": [{"formula": "MoTe2", "space_group": "P6_3/mmc", "share_of_atoms": 0.667, "formation_energy_eV_per_atom": -0.306, "structure_is_from": "the Materials Project"}, {"formula": "TiTe2", "space_group": "P-3m1", "share_of_atoms": 0.333, "formation_energy_eV_per_atom": -0.83, "structure_is_from": "the Materials Project"}], "energy_above_that_mixture_meV_per_atom": 69}, "notes_on_the_results": {"notes": ["DFT reaches this structure both by itself and after a learned potential has taken the relaxation's first steps. No distortion of lower symmetry was looked for, except any that an order of spins or orbitals brings, so the crystal may be unstable against one.", "Through its 6 Te, Ti shares edges with 2 Ti and 4 Mo. Through its 6 Te, Mo shares edges with 2 Ti and 4 Mo.", "The strongest bonds, judged by their lengths, form layers, and the shortest contact between those is Te–Te at 3.97 Å.", "No lower state came from starting with parallel or opposed spins."]}, "run_times": {"relaxation_and_ground_state": ["The learned potential PET-MAD, first guess at the structure, which DFT may not use (9 atoms): 13 s on 4 vCPUs (AMD EPYC).", "r²SCAN+rVV10 single point, 5 runs (9 atoms): from 8 s (144 k-points, light settings) to 23 s (60 k-points, spin-polarised) on 4 vCPUs, summing to 79 s.", "r²SCAN+rVV10 single point, 7 runs (spin-polarised, light settings): from 9 s (9 atoms, 144 k-points) to 51 s (18 atoms, 72 k-points) on 16 vCPUs, summing to 2.5 min.", "r²SCAN+rVV10 relaxation, 4 runs (9 atoms): from 8 s (60 k-points, 6 steps) to 23 s (180 k-points, 9 steps) on 16 vCPUs (AMD EPYC), summing to 60 s.", "r²SCAN+rVV10 single point with band energies (9 atoms, 180 k-points, bands at 268 k-points): 16 s on 16 vCPUs (AMD EPYC).", "r²SCAN+rVV10 single point with density of states (9 atoms, 90 k-points, 720-point k-mesh for the density of states): 15 s on 16 vCPUs (AMD EPYC).", "r²SCAN+rVV10+SOC single point with density of states (9 atoms, 90 k-points, 720-point k-mesh for the density of states): 39 s on 16 vCPUs (AMD EPYC).", "Together these used 81 vCPU-minutes."]}}